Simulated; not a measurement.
{"formula": "C4H8AgNO4S2", "space_group": "P2_1/c", "property": "Bader charges", "method": {"name": "r²SCAN+rVV10, with Bader's analysis of the density", "program": "our DFT code", "known_error": "In our tests on over 100 crystals, our DFT code's and VASP's mean charges of an element differed by 0.01 e in the median, and by about 0.3 e at most, in perchlorates, where our DFT code's match a calculation with all the electrons."}, "notes": ["Sites are numbered by element in the order of the structure's list, and are given only where an element's atoms differ by 0.05 e or more.", "A Bader charge is not an oxidation state: in a salt it's usually smaller, and in an alloy it also counts how the atoms share the space.", "Our own script averages the atoms' charges, and gives any maximum of the density on a bond between two like atoms of a non-metal or metalloid to those atoms.", "The remaining notes are on the crystal's structure and ground state.", "r²SCAN+rVV10 puts Cu's and Ag's filled d levels too high, so such a compound's gap is typically 0.6 to 1.1 eV too narrow, and can close."], "values": {"mean_charges_e": {"Ag": 0.57, "C": 0.05, "O": -0.73, "N": 0.87, "H": 0.16, "S": 0.02}, "charges_of_unlike_sites_e": {"C1": -0.07, "C2": -0.18, "C3": -0.09, "C4": 0.54, "O1": -0.57, "O2": -0.55, "O3": -0.61, "O4": -1.19, "H1": 0.09, "H2": 0.1, "H3": 0.14, "H4": 0.05, "H5": 0.09, "H6": 0.09, "H7": 0.08, "H8": 0.62}, "mean_basin_volumes_Å3": {"Ag": 19.5, "C": 8.3, "O": 15.2, "N": 5.8, "H": 5.2, "S": 19.8}}, "structure": {"cell": {"a": 9.29, "b": 6.563, "c": 14.472, "beta": 114.2}, "sites": [["Ag", "4e", 0.2029, 0.218, 0.3322], ["C", "4e", 0.1517, 0.7314, 0.4134], ["C", "4e", 0.2362, 0.7217, 0.2507], ["C", "4e", 0.3238, 0.6731, 0.4526], ["C", "4e", 0.3407, 0.6293, 0.7251], ["O", "4e", 0.0737, 0.243, 0.466], ["O", "4e", 0.1993, 0.1736, 0.6266], ["O", "4e", 0.3225, 0.1637, 0.5273], ["O", "4e", 0.4315, 0.5014, 0.8064], ["N", "4e", 0.197, 0.1938, 0.5406], ["H", "4e", 0.0762, 0.5985, 0.403], ["H", "4e", 0.1271, 0.6617, 0.9626], ["H", "4e", 0.1679, 0.6302, 0.1841], ["H", "4e", 0.2643, 0.5305, 0.6637], ["H", "4e", 0.3555, 0.5642, 0.5149], ["H", "4e", 0.4014, 0.6945, 0.9765], ["H", "4e", 0.4158, 0.7193, 0.6987], ["H", "4e", 0.4811, 0.0785, 0.6431], ["S", "4e", 0.0983, 0.6448, 0.7915], ["S", "4e", 0.3526, 0.544, 0.3504]], "relaxed_in": "r²SCAN+rVV10", "starting_structure": "a measured one from the Crystallography Open Database"}, "ground_state": {"method": "r²SCAN+rVV10", "program": "our DFT code", "energy_above_hull_meV_per_atom": 403, "magnetic_order": "none"}, "notes_on_the_results": {"notes": ["The remaining notes are on the crystal's structure and ground state.", "Its volume ends 6% smaller than in the measured structure from which it began. The calculation leaves out thermal and zero-point expansion."]}, "run_times": {"this_property": ["Our DFT code, r²SCAN+rVV10 single point with Bader charges (80 atoms, 50 k-points): 35 s on 16 vCPUs (AMD EPYC)."]}}